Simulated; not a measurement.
{"formula": "BaLa2O4", "space_group": "Fd-3m", "property": "point defect", "of": {"defect": "interstitial H"}, "method": {"name": "HSE06 supercell at one k-point, with the atoms held where r²SCAN left them after a search in PBEsol, and corrected for its size", "program": "VASP 6.6.1, with our DFT code for the band gap and the permittivities, and pydefect 0.10.1 for the correction", "known_error": "Hydrogen's levels were 0.09 eV from measured ones on average in eight semiconductors, though in wide gaps it came out deep where a shallow state is also seen."}, "notes": ["Charges from +1 to −1 were calculated, in a supercell of 56 atoms whose images lie 10.5 Å apart. There, at one mean-value k-point, away from Γ, VASP relaxed ten defect structures with PBEsol, and then, with r²SCAN, the best at each charge that the defect held. A relaxation stops, often at its first step in the second functional, once it is predicted to gain under 4 meV more in the first or 8 meV in the second, and that gain is counted. One that runs out of steps may have up to 50 meV left. The size correction (after Kumagai and Oba) uses a static permittivity of 18.3.", "Only its likeliest places were calculated, so a lower one may have been missed. Only the nearest neighbours are listed, so longer bonds may be left out.", "The remaining notes are on the crystal's structure and ground state.", "The gap in r²SCAN is typically 20 to 30% too narrow, by our tests."], "caution": "Some of these results are doubtful; see the notes after them.", "values": {"host_band_gap_eV": 4.84, "stable_charges": [1, -1], "transition_levels": [{"charges": "+1/-1", "above_valence_band_eV": 3.49, "below_conduction_band_eV": 1.35}]}, "structure": {"origin_choice": 2, "cell": {"a": 10.492}, "sites": [["Ba", "8a", 0.125, 0.125, 0.125], ["La", "16d", 0.5, 0.5, 0.5], ["O", "32e", 0.2679, 0.2679, 0.2679]], "relaxed_in": "r²SCAN", "starting_structure": "a calculated one from the Materials Project"}, "ground_state": {"method": "r²SCAN", "program": "our DFT code", "energy_above_hull_meV_per_atom": 22, "magnetic_order": "none"}, "notes_on_the_results": {"notes": ["VASP then ran HSE06 on four of the defect's structures and on the perfect cell, with the atoms held. Those are the states that were stable in r²SCAN or might become so, and the hybrid hasn't tested any other charge. The valence-band top is the perfect cell's highest level, moved by r²SCAN's step from its k-point to the true top, and the gap of 4.8 eV is HSE06's by our DFT code.", "As the Fermi level rises through the gap, the defect's charge goes from +1 to −1. (+1/−1) lies 3.49 eV above the valence-band top and 1.35 eV below the conduction-band bottom. It takes more than one electron at once (negative U), and there the charge 0 lies 0.99 eV higher.", "Counting from the valence-band top, the study from r²SCAN's energies, in the same gap, has (+1/−1) at 3.37 eV.", "At a charge of +1, it has 1 O at 0.97 Å. At a charge of −1, it has 2 La at 2.22 to 2.25 Å, 1 Ba at 2.39 Å and 4 O at 2.51 to 2.56 Å.", "Much of the conduction-band bottom lies on La, whose 4f levels r²SCAN misplaces, so the defect's levels are less sure than usual.", "HSE06 often makes so wide a gap too narrow, by a few tenths of an eV or, in the widest, by over 2 eV, so levels may lie further from one edge or both than is given, and one just inside the true gap may be missed.", "The remaining notes are on the crystal's structure and ground state.", "The crystal lies 22 meV per atom above another structure of this formula, one from the Materials Project in space group Pnma."]}, "run_times": {"this_property": ["Our DFT code, r²SCAN single point (14 atoms, 3×3×3 k-mesh): 4 s on 4 vCPUs (Intel Xeon 6975P-C).", "Our DFT code, HSE06 single point with band energies (14 atoms, 16 k-points, bands at 1 k-point): 26 s on 16 vCPUs (AMD EPYC).", "Our DFT code, r²SCAN single point with band energies (14 atoms, 4×4×4 k-mesh, bands at 4 k-points): 9 s on 4 vCPUs (AMD EPYC).", "Our DFT code, r²SCAN DFPT Γ-point phonons, permittivity and Born charges with their ground state (14 atoms, 3×3×3 k-mesh, further k-points of its own for the field's response): 16 s on 16 vCPUs (AMD EPYC).", "pydefect, finite-size charge corrections, 18 runs: 2 to 4 s each on 4 vCPUs, summing to 44 s.", "Its runs, timed or not, include those on the perfect crystal, and the semilocal search for the defect's structures."]}}